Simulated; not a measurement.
{"formula": "Sr4Pd5P5", "space_group": "Cmcm", "property": "electron–phonon coupling and superconductivity", "method": {"name": "Harmonic phonons and their coupling to the electrons by linear response in PBEsol, without spin–orbit coupling, and then the isotropic Eliashberg equations, with an assumed μ* of 0.13, the conventional value (arXiv:cond-mat/9604124), which we take at the phonons' root mean square energy", "program": "dft", "known_error": "In our tests on 33 superconductors, which were without spin–orbit coupling, it missed the measured transition temperatures by a factor of about two on average, and 19 values of λ that are inferred from experiment by a factor of 1.4."}, "notes": ["The mesh of phonons stands for a supercell 12 Å wide. The electrons' smearing of 0.4 eV, with which the phonons were calculated, can hide a weak charge-density wave. For the sums over the Fermi surface, the phonons and their coupling were interpolated onto a much denser mesh.", "With an eighth of the points on the mesh for the Fermi surface, λ comes out within 1%, and the transition within 0.1 K. The full mesh's density of states is within 3% of the converged one. The phonons' own mesh wasn't refined. At q = (0, 1, 0), q = (0, 1, 0.5), q = (0.5, 0.5, 0) and q = (0.5, 0.5, 0.5) in the reciprocal axes of the cell that is given, where a distortion would double the primitive cell, the phonons are merely interpolated, so an instability there could be missed.", "A transition temperature of zero means that none was found down to 0.1 K.", "Our own script gets the gap at 0 K, which is Δ and not 2Δ, from the isotropic transition by Mitrović's fit, the coherence length from that gap, and the penetration depth from λ and the plasma energy, as means over directions for a crystal without defects.", "It's in PBEsol since the DFT code's linear response in r²SCAN, as we've set it up, could have outlasted the time that we give a run."], "caution": "Some of these results are doubtful; see the notes after them.", "values": {"electron_phonon_coupling_lambda": 0.36, "lambda_by_the_element_that_moves": {"Sr": 0.1, "Pd": 0.13, "P": 0.13}, "three_lowest_branches_share_of_lambda_percent": 4, "most_strongly_coupled_share_of_the_zone_that_gives_half_of_lambda_percent": 47, "superconducting_temperature_K": 0.12, "superconducting_temperature_at_other_mu_star_K": {"0.10": 0.36, "0.16": 0}, "superconducting_temperature_anisotropic_K": 0.14, "superconducting_temperature_by_mcmillans_formula_K": 0.14, "superconducting_temperature_by_allen_and_dynes_formula_K": 0.14, "superconducting_gap_meV": 0.018, "london_penetration_depth_nm": 72, "coherence_length_nm": 4100, "sommerfeld_coefficient_with_phonon_enhancement_mJ_per_K2_per_mol_of_formula_units": 15, "states_of_both_spins_at_fermi_level_per_eV_per_atom": 0.33, "plasma_energy_eV": 3.2, "root_mean_square_fermi_speed_1e6_m_per_s": 0.48, "coupling_weighted_logarithmic_mean_phonon_energy_meV": 17, "coupling_weighted_root_mean_square_phonon_energy_meV": 21, "lambda_times_mean_square_phonon_energy_meV2": 160, "phonon_energy_below_which_half_of_lambda_lies_meV": 16, "highest_phonon_energy_meV": 46}, "structure": {"cell": {"a": 4.175, "b": 31.469, "c": 8.645}, "sites": [["Sr", "8f", 0, 0.1936, 0.0043], ["Sr", "8f", 0, 0.4208, -0.0006], ["Pd", "4a", 0, 0, 0], ["Pd", "4c", 0, 0.1183, 0.25], ["Pd", "4c", 0, 0.5, 0.25], ["Pd", "4c", 0, 0.7337, 0.25], ["Pd", "4c", 0, 0.8801, 0.25], ["P", "4c", 0, 0.0424, 0.25], ["P", "4c", 0, 0.2711, 0.25], ["P", "4c", 0, 0.3431, 0.25], ["P", "4c", 0, 0.6562, 0.25], ["P", "4c", 0, 0.9565, 0.25]], "relaxed_in": "r²SCAN", "starting_structure": "a measured one from the Crystallography Open Database"}, "ground_state": {"method": "r²SCAN", "program": "dft", "energy_above_hull_meV_per_atom": 0, "magnetic_order": "none"}, "notes_on_the_results": {"notes": ["The values aren't for the structure given, but for the one to which it relaxes again in PBEsol, where its volume is 2.9% smaller.", "The anisotropic transition temperature is from equations that let the gap vary over the Fermi surface, and follow the density of states away from the Fermi level. At a quarter of that temperature, the middle 90% of the states at the Fermi level have gaps of 0.014 to 0.026 meV, a spread of 63% of their mean. With a transition under 1 K, that spread is unsure, and isn't among the values."]}, "run_times": {"this_property": ["PBEsol single point (28 atoms, 36 k-points): 46 s on 4 vCPUs (Intel Xeon).", "PBEsol single point (28 atoms, 240 k-points): 15 s on 16 vCPUs (AMD EPYC).", "PBEsol relaxation (28 atoms, 80 k-points, 5 steps): 42 s on 16 vCPUs (Intel Xeon).", "PBEsol DFPT electron–phonon coupling with its ground state, Boltzmann resistivity and Eliashberg equations (28 atoms, 162 k-points, 6-point q-mesh, 3,072-point fine k- and q-mesh): 3.8 h on 60 vCPUs (Intel Xeon).", "Together these used 227 vCPU-hours."]}}